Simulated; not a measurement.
{"formula": "Ba3Pd2O7", "space_group": "I4/mmm", "property": "orbital make-up of the electronic states", "method": {"name": "r²SCAN, with Löwdin's projections of the states", "program": "our DFT code", "known_error": "In our tests on 61 crystals, our DFT code and VASP agreed within 0.05 eV on a centre and 1 point on a share nine times in ten, but another choice of orbitals often changes a share by 10 to 60% of itself, and typically moves a centre by 0.1 eV, or by 0.3 for an early metal's d and 0.7 for a metal's p."}, "notes": ["Our DFT code projects the states on free atoms' orbitals, made orthogonal by Löwdin's method, and our own script averages over energy, so counts and shares are approximate.", "A shell's centre is the mean energy of the middle 80% of its filled states, over all its element's atoms, and its marks are the means around their 10% and 90% points. Its count includes its share of the bonds, so a formally empty shell has one too.", "What a shell has below the lowest energy that is counted, as in the 2s bands of N, O and F, is left out, so its count can be short.", "Energies are from the Fermi level, and states are counted down to −12 eV, or −17 for Ba 5p. A shell may have gaps between its marks, so its centre is a mean and needn't be a level. Weight in a distant band can pull a mark far out, and the centre too.", "Densities of states are of both spins, and are converged to about 5%, except beside narrow peaks and in dips. Those at the Fermi level are averaged over about 0.1 eV, so beside a steep edge they take in its tail.", "The rest of the states lies in shells that aren't named, such as most elements' outer s, or in no orbital, as between the atoms. Most metals' empty p shells aren't projected on, so their neighbours' counts and shares take in part of that weight.", "The empty d shell of Ba is projected on for the shares, and not for the counts.", "The d shell of Ba is wide enough to take in part of the neighbours' states, so its weight at the Fermi level can be too high.", "These states are calculated without spin–orbit coupling, which would split Ba 5p."], "values": {"filled_shells": {"Ba 5p": {"electrons_per_atom": 5.9, "centre_eV": -10.68, "lower_mark_eV": -11.1, "upper_mark_eV": -9.2}, "Pd 4d": {"electrons_per_atom": 7.9, "centre_eV": -3.73, "lower_mark_eV": -5.9, "upper_mark_eV": -0.4}, "O 2p": {"electrons_per_atom": 5.1, "centre_eV": -2.19, "lower_mark_eV": -5.4, "upper_mark_eV": -0.4}}, "states_at_the_fermi_level_per_eV_per_atom": 0.56, "mean_states_per_eV_per_atom_in_ranges_from_the_fermi_level": {"−1.5 to 0 eV": 1.17, "−0.3 to 0 eV": 1.07, "0 to 0.3 eV": 0.34, "0 to 1.5 eV": 0.17}, "shares_at_the_fermi_level_percent": {"O 2p": 55, "Pd 4d": 36, "Ba 5d": 3, "the rest": 7}, "states_at_the_fermi_level_per_eV_per_atom_of_its_element": {"Ba 5d": 0.057, "Pd 4d": 1.22, "O 2p": 0.52}}, "structure": {"cell": {"a": 4.074, "c": 21.165}, "sites": [["Ba", "2a", 0, 0, 0], ["Ba", "4e", 0, 0, 0.1822], ["Pd", "4e", 0, 0, 0.4032], ["O", "2b", 0, 0, 0.5], ["O", "4e", 0, 0, 0.309], ["O", "8g", 0, 0.5, 0.0957]], "relaxed_in": "r²SCAN", "starting_structure": "a calculated one from the Alexandria database"}, "ground_state": {"method": "r²SCAN", "program": "our DFT code", "energy_above_hull_meV_per_atom": 90, "magnetic_order": "none"}, "notes_on_the_results": {"notes": ["Within 1.5 eV of the Fermi level the density of states, per eV and atom and averaged over about 0.1 eV, is highest (1.60) at −1.40 eV. It stays above half of that from −1.93 to −0.08 eV, which reaches beyond those 1.5 eV. Within 1.5 eV of the Fermi level it is lowest (0.11) at +0.45 eV."]}, "run_times": {"this_property": ["Our DFT code, r²SCAN single point with density of states, 2 runs (12 atoms, 9×9×9 k-mesh, 16×16×16 k-mesh for the density of states): 33 to 40 s each on 16 vCPUs.", "Of these, the runs added for the analysis of the shells (methods run: r²SCAN) used 11 vCPU-minutes.", "Of these, the runs added for the analysis of the Fermi level (methods run: r²SCAN) used 8.8 vCPU-minutes.", "A calculation may also rest on runs that weren't added for it."]}}